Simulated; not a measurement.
{"formula": "V6Ni7", "space_group": "R-3m", "property": "plasma frequency and Fermi velocity", "method": {"name": "r²SCAN", "program": "The DFT code and BoltzTraP2 26.3.1", "known_error": "In our tests on 28 metals, its plasma frequencies missed the measured ones by 13% in the median and were mostly too high, most of all in the magnets Fe and FeSn, at 1.7 and 2.6 times the measured."}, "notes": ["BoltzTraP2 interpolated the bands from 1030 irreducible k-points. The sums over the Fermi surface are at 300 K, without spin–orbit coupling. The plasma frequency is Drude's, unscreened. All electrons are taken to have one mean free path λ, which isn't calculated. Correlations that make electrons heavier are left out.", "These are the figures of the magnetic order that is given, and can change much with that order.", "The remaining notes are on the crystal's structure and ground state.", "r²SCAN can give a metal moments that are too large, or that the real one lacks, and can choose the wrong order.", "r²SCAN's large moments on V made several metals' volumes over 5% too large in our tests."], "values": {"plasma_frequency_eV": 2.63, "rms_fermi_velocity_1e5_m_per_s": 1.77, "resistivity_times_mean_free_path_1e-16_ohm_m2": 13.9, "lowest_plasma_frequency_eV": 2.43, "highest_plasma_frequency_eV": 2.73, "resistivity_times_mean_free_path_along_best_axis_1e-16_ohm_m2": 13.2, "resistivity_times_mean_free_path_along_worst_axis_1e-16_ohm_m2": 15.4, "spin_polarisation_of_current_percent": 22}, "structure": {"cell": {"a": 4.643, "c": 24.656}, "sites": [["V", "6c", 0, 0, 0.1658], ["V", "6c", 0, 0, 0.3502], ["V", "6c", 0, 0, 0.4549], ["Ni", "3a", 0, 0, 0], ["Ni", "18h", 0.1661, 0.8339, 0.7455]], "relaxed_in": "r²SCAN", "starting_structure": "a calculated one from the Open Quantum Materials Database"}, "ground_state": {"method": "r²SCAN", "program": "dft", "energy_above_hull_meV_per_atom": 45, "magnetic_order": "ferrimagnetic"}, "notes_on_the_results": {"notes": ["The plasma frequency is 2.73 eV in the ab plane and 2.43 along c, with a root mean square of 2.63.", "The resistivity times λ is 13.2 × 10⁻¹⁶ Ω m² in the ab plane and 15.4 along c, with a harmonic mean of 13.9.", "The mean plasma frequency is 2.05 eV for the majority spin and 1.65 eV for the minority spin, which add in squares. In these sums the two spins have 0.64 and 0.36 states per eV and atom, with root-mean-square velocities of 1.72 and 1.85 × 10⁵ m/s. With one relaxation time, the current's spin polarisation is 22%, in favour of the majority spin."]}, "run_times": {"this_property": ["r²SCAN single point with band energies, 10 runs (13 atoms, 784 k-points, spin-polarised): from 13 s (bands at 58 k-points) to 60 s (bands at 320 k-points) on 16 vCPUs, summing to 5.3 min.", "BoltzTraP2, band interpolation and Boltzmann transport, 4 runs (13 atoms): from 6 s (21 bands, 58 irreducible k-points) to 15 s (22 bands, 1,030 irreducible k-points) on 4 vCPUs (Intel Xeon), summing to 39 s.", "Together these used 88 vCPU-minutes."]}}